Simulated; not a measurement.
{"formula": "MnCrVO4", "space_group": "Imma", "property": "refractive index and optical absorption", "method": {"name": "r²SCAN+U by independent particles, moved to HSE06's gap, without excitons, local fields, phonons or spin–orbit coupling", "program": "dft", "known_error": "We have no test on magnets, and in our tests on 54 other crystals with direct gaps over 1.2 eV, it missed the refractive index measured below the gap by 3% on average."}, "notes": ["The onsets share the error of HSE06's gap. In our tests on 44 magnetic insulators of 3d metals, HSE06 missed the measured gap, mostly an edge of absorption, by 0.7 eV on average, and was usually too wide.", "Coordinates of k are in the reciprocal axes of the conventional cell.", "The remaining notes are on the crystal's structure and ground state.", "In our tests on oxides, the gap in r²SCAN with a U missed measured ones by 0.5 eV on average, and was about as often too wide as too narrow.", "r²SCAN+U can choose the wrong magnetic order, or give one to a crystal that really has none."], "caution": "Some of these results are doubtful; see the notes after them.", "values": {"refractive_index_at_long_wavelengths": 2.11, "electronic_permittivity": 4.45, "refractive_index_at_589_nm": 2.19, "refractive_index_at_589_nm_by_polarisation": {"along a": 2.3, "along b": 2.15, "along c": 2.12}, "birefringence_at_long_wavelengths": 0.111, "birefringence_at_589_nm": 0.185, "abbe_number": 13, "onset_of_direct_absorption_at_1_per_μm_eV": 2.93, "onset_above_band_gap_eV": 0.3, "onset_of_direct_absorption_at_10_per_μm_eV": 3.0, "direct_absorption_at_589_nm_per_μm": 0, "efficiency_of_an_ideal_solar_cell_0.5_μm_thick_by_direct_absorption_percent": 4.5}, "structure": {"cell": {"a": 5.98, "b": 6.005, "c": 8.527}, "sites": [["Mn", "4e", 0, 0.25, 0.6256], ["Cr", "4a", 0, 0, 0], ["V", "4c", 0.25, 0.25, 0.25], ["O", "8h", 0, 0.0254, 0.235], ["O", "8i", 0.2211, 0.25, 0.0106]], "relaxed_in": "r²SCAN+U (U = 1.7 eV on Mn, 1 eV on Cr and 1 eV on V)", "starting_structure": "a guess, made by putting other elements into another crystal's structure, and relaxing or resizing it with learned potentials"}, "ground_state": {"method": "r²SCAN+U", "program": "dft", "energy_above_hull_meV_per_atom": 5, "magnetic_order": "ferrimagnetic", "kind_of_order_is_decided_in_this_method": false}, "notes_on_the_results": {"notes": ["Every transition is moved up by 1.52 eV, which makes the least direct gap 2.90 eV, as in HSE06. The band gap in HSE06 is 2.64 eV, and without phonons nothing is absorbed between the two.", "The transition across r²SCAN+U's least direct gap, at the zone-boundary point k = (0, 0, 1), is forbidden or nearly so: its Kane energy 2|p|²/m is under 0.01 eV. No transition at that point up to 3.0 eV higher has a mean Kane energy of 1 eV. But absorption is strong just above that gap, so the transition across the least direct gap doesn't describe the edge.", "The polarisations' onsets lie close together: their spread, from where one reaches 1 per μm to where all do, is 0.05 eV.", "Up to 10 eV, the mean ε₂, smoothed, has peaks of 1.8 at 3.1 eV, 2.5 at 5.4 eV and 6.4 at 9.0 eV.", "Sunlight (AM1.5G) offers 4.6 mA/cm² above the band gap of 2.64 eV, of which a film 500 nm thick on a mirror, with no reflection at its front, absorbs 2.1 by direct transitions. With only the radiative loss of a perfect absorber with that gap, a film's efficiency would be 4.5%. That is as uncertain as the absorption near the edge.", "The shift exceeds the gap that it corrects, so the strength of the absorption near the edge is uncertain. Where that absorption is strong, the index is uncertain too, even at long wavelengths. In a magnet one shift for all transitions is crude, and those within an ion's own shell, which colour many such crystals, are missing. Its magnetic order, with its orbitals, has less symmetry than the given structure, and so adds to any difference between polarisations. Domains, or warmth, would average that part out.", "The order of its spins splits polarisations that the given structure makes alike, so the spread of the onsets is unsure, and the birefringence may owe something to that order.", "The remaining notes are on the crystal's structure and ground state.", "The magnetic order is undecided, since the lowest states are too close to rank with confidence."]}, "run_times": {"this_property": ["HSE06 single point with band energies (14 atoms, 48 k-points, bands at 3 k-points, spin-polarised): 79 s on 16 vCPUs (AMD EPYC).", "r²SCAN+U single point with independent-particle optics, 2 runs (14 atoms, 240 k-points, spin-polarised): 87 s (1 k-point for the optics, 48 empty bands) and 9.5 min (67 empty bands) on 16 vCPUs (AMD EPYC).", "Together these used 3.3 vCPU-hours."]}}